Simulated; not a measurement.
{"formula": "CrGeWO6", "space_group": "P4_2nm", "property": "altermagnetism and spin splitting", "method": {"name": "r²SCAN+U (U = 1 eV on Cr and 3 eV on W)", "program": "dft", "known_error": "Its classing of a given order agreed with a second analysis for all 137 antiferromagnets in our tests, and r²SCAN overstated the largest splitting by 40% in the one metal that we set against photoemission (Yang et al., arXiv:2405.12575)."}, "notes": ["In the calculated order, spins are opposed in all of the Cr–W pairs at 2.99 Å and in none at 3.53 Å. The real crystal's pattern can be another.", "The remaining notes are on the crystal's structure and ground state.", "The gap in r²SCAN+U may be too narrow, but a U on Mo or W can also open a gap in a crystal that is really a metal.", "The magnetic orders were compared without spin–orbit coupling, which is strong on W, and can change which is lowest.", "r²SCAN+U can choose the wrong magnetic order, or give one to a crystal that really has none."], "values": {"is_altermagnet": true, "largest_spin_moment_within_a_sphere_μB": 2.41, "wave_type": "d", "mean_splitting_in_the_top_1_eV_of_filled_states_eV": 0.044, "mean_splitting_in_the_bottom_1_eV_of_empty_states_eV": 0.034, "largest_splitting_in_those_filled_states_eV": 0.179, "is_clearly_below_other_sorts_of_order": true, "best_other_order_less_best_altermagnet_meV_per_magnetic_atom": 5.7}, "structure": {"cell": {"a": 4.509, "c": 9.015}, "sites": [["Cr", "2a", 0, 0, 0], ["Ge", "2a", 0, 0, 0.3355], ["W", "2a", 0, 0, 0.6686], ["O", "4c", 0.1912, 0.1912, 0.4971], ["O", "4c", 0.1955, 0.1955, 0.1752], ["O", "4c", 0.204, 0.204, 0.8361]], "relaxed_in": "r²SCAN+U (U = 1 eV on Cr and 3 eV on W)", "starting_structure": "a calculated one from the Alexandria database"}, "ground_state": {"method": "r²SCAN+U", "program": "dft", "energy_above_hull_meV_per_atom": 0, "magnetic_order": "antiferromagnetic"}, "notes_on_the_results": {"notes": ["It is an altermagnet, of d-wave type. No translation or inversion takes one spin's atoms to the other's, but a fourfold screw rotation does. So the two spins' bands are split, with a sign that changes across two surfaces through Γ. Of the orders that were searched, the best that isn't an altermagnet lies 5.7 meV per Cr or W atom higher. That compares the best order of each sort on the structure and k-points of the search's rougher runs, and so leaves out what each gains by relaxing. An order that alternates from cell to cell is no altermagnet. For each of the 5 distinct ways to double the cell, the one that is most like this order was also run, with no atom moved from this order's own relaxed structure. The lowest of those, which alternates across the (100) planes, lies 8.5 meV per Cr or W atom higher. The energy that is given for the best other order counts the lowest of the doubled cells too.", "The splittings leave out spin–orbit coupling, and are between each band and the same band of the other spin at its k-point. A mean splitting is over a mesh of 1,009 k-points that is skewed to keep off the planes where symmetry allows no splitting. The largest splitting found in the top 1 eV of the filled states is 0.18 eV, between −0.18 and 0.00 eV from the valence top, at a point near k = (0.24, 0.24, 0.5). Bands are paired in order of energy, which understates a splitting where they cross. Here k is in the reciprocal axes of the conventional cell. Spin–orbit coupling can quench or turn the moments of W, so the real order is unsure."]}, "run_times": {"this_property": ["r²SCAN+U single point with band energies (18 atoms, 192 k-points, bands at 504 k-points, spin-polarised): 79 s on 16 vCPUs (AMD EPYC).", "r²SCAN+U single point (18 atoms, 128 k-points, spin-polarised): 37 s on 4 vCPUs (AMD EPYC).", "r²SCAN+U single point, 5 runs (36 atoms, 64 k-points, spin-polarised): 17 to 31 s each on 16 vCPUs (AMD EPYC), summing to 2.0 min.", "Together these used 55 vCPU-minutes."]}}